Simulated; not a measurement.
{"formula": "Ca5Au2Sn", "space_group": "I4/mcm", "property": "relaxed structure and formation energy", "method": {"name": "r²SCAN", "program": "dft", "known_error": "On alloys and other crystals with few anions or none in our tests, it missed measured formation enthalpies by 0.05 eV per atom and volumes by 1.5% on average. Its competing phases and elements may have used any of our builds. Put on one zero, their energies agreed within 0.13 meV per atom in nine of ten, but about one magnetic run in fifty ended in another state."}, "notes": ["A learned potential took the relaxation's first steps, and DFT finished it. No distortion of lower symmetry was looked for, except any that an order of spins or orbitals brings, so the crystal may be unstable against one.", "The values with spin–orbit coupling rest on a further run, with no atom moved. All the others leave it out.", "The hull is built from a list of measured and predicted phases of these elements, in the same method. Most of those were relaxed by a learned potential and then loosely by DFT, which in a few left the potential's cell as it was.", "In our tests the cohesive energies of 22 transition metals missed by 0.4 eV per atom on average, and a compound carries its elements' errors in proportion.", "The states at the Fermi level are averaged over about 0.1 eV.", "A label such as Ca1 counts that element's sites, in the structure's order.", "The formation energy is relative to fcc Ca, fcc Au and grey Sn.", "Our list of phases has no other structure of this formula, so none was compared.", "r²SCAN puts grey tin, the reference for Sn, about 0.1 eV per atom too far below white tin, the metal (against the real difference in Mehl et al., arXiv:2010.07168). So a metal's formation energy can be about 0.1 eV too high for each Sn atom, as our fit to measured intermetallics also finds, with a wide scatter. That changes its energy above the hull only where elemental Sn is a competing phase."], "values": {"formation_energy_eV_per_atom": -0.741, "energy_above_hull_meV_per_atom": 13, "cohesive_energy_eV_per_atom": 3.31, "band_gap_eV": 0.0, "states_at_fermi_level_per_eV_per_atom": 0.5, "unenhanced_sommerfeld_coefficient_mJ_per_K2_per_mol_of_atoms": 1.18, "density_g_per_cm3": 5.08, "volume_Å3_per_atom": 29.14, "magnetic_order": "none", "formation_energy_with_spin_orbit_eV_per_atom": -0.751, "band_gap_with_spin_orbit_eV": 0.0, "states_at_fermi_level_with_spin_orbit_per_eV_per_atom": 0.55, "dimensions_of_bonding": 3, "is_polar": false, "nearest_neighbours_Å": {"Au–Au": 2.8, "Ca–Au": 3.07, "Ca–Sn": 3.36}, "neighbours": {"Ca1": "4 Au at 3.14 Å, 8 Ca at 3.60 Å and 2 Sn at 3.69 Å", "Ca2": "3 Au (1 at 3.07 and 2 at 3.17 Å), 2 Sn at 3.36 Å and 4 Ca (2 at 3.60, 1 at 3.67 and 1 at 3.89 Å)", "Au": "1 Au at 2.80 Å and 8 Ca (2 at 3.07, 2 at 3.14 and 4 at 3.17 Å)", "Sn": "10 Ca (8 at 3.36 and 2 at 3.69 Å)"}, "lowest_mixture_of_other_formulas": [{"formula": "Ca3Au2", "space_group": "R-3", "share_of_atoms": 0.625, "formation_energy_eV_per_atom": -0.747, "structure_is_by_analogy": true}, {"formula": "Ca2Sn", "space_group": "Pnma", "share_of_atoms": 0.375, "formation_energy_eV_per_atom": -0.766, "structure_is_from": "the Materials Project"}], "energy_above_that_mixture_meV_per_atom": 13}, "structure": {"cell": {"a": 7.948, "c": 14.763}, "sites": [["Ca", "4c", 0, 0, 0], ["Ca", "16l", 0.1732, 0.6732, 0.1403], ["Au", "8h", 0.3753, 0.8753, 0], ["Sn", "4a", 0, 0, 0.25]], "relaxed_in": "r²SCAN", "before_relaxation": {"source": "a calculated one from the Alexandria database", "space_group": "I4/mcm", "cell": {"a": 8.015, "c": 14.673}, "sites": [["Ca", "4c", 0, 0, 0], ["Ca", "16l", 0.1701, 0.6701, 0.1411], ["Au", "8h", 0.3721, 0.8721, 0], ["Sn", "4a", 0, 0, 0.25]]}}, "notes_on_the_results": {"notes": ["The relaxed crystal is itself among the listed phases, one from Alexandria.", "The relaxation ended with a net 0.17 μB in its cell of 16 atoms, which counts as only a trace, so the final run had no spin."]}, "run_times": {"relaxation_and_ground_state": ["The learned potential PET-MAD, first guess at the structure, which DFT may not use (16 atoms): 18 s on 4 vCPUs (AMD EPYC).", "r²SCAN single point, 4 runs (16 atoms): from 7 s (75 k-points, light settings) to 34 s (3×3×3 k-mesh, spin-polarised) on 4 vCPUs, summing to 72 s.", "r²SCAN relaxation, 2 runs (16 atoms, 5×5×5 k-mesh, spin-polarised, 7 steps): 29 to 45 s each on 16 vCPUs (AMD EPYC).", "r²SCAN single point with band energies (16 atoms, 5×5×5 k-mesh, bands at 61 k-points): 27 s on 16 vCPUs (Intel Xeon).", "r²SCAN single point with density of states (16 atoms, 75 k-points, 600-point k-mesh for the density of states): 11 s on 16 vCPUs (AMD EPYC).", "r²SCAN+SOC single point with density of states (16 atoms, 75 k-points, 600-point k-mesh for the density of states): 35 s on 16 vCPUs (AMD EPYC).", "Together these used 45 vCPU-minutes."]}}